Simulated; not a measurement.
{"fragment": "Al(C2H5)3", "formula": "AlC6H15", "covered_by": "Cl*, 7 in the cell, or 6.8 a nm²", "face": "IrAl(110)", "about": "Part of a network of reactions for the thermal atomic layer deposition of IrAl on itself. The slab was cut from the crystal at rev-vdW-DF2's lattice (a = 3.006 Å), and is 6.5 Å thick, with its lowest 50% of atoms held and Al and Ir outermost. In rev-vdW-DF2 it had the lowest surface energy, by only 1 to 3%, of 8 endings of 5 low-index faces that aren't polar, each in its smallest cell, at chemical potentials midway between those of the film's equilibria with its two neighbouring solids. In rev-vdW-DF2's tests of this slab with Cl, CO and an adatom, a finer k-mesh than the energies' moved an energy of adsorption by up to 0.04 eV (2.2%), a wider cell (where the site was the same) by 0.02 eV (1.0%), and more held layers by 0.08 eV (4.1%), where the percentages are of those energies' mean size.", "method": "Plane-wave PAW DFT in our DFT code. rev-vdW-DF2 made the structures and vibrations, from starts that learned potentials proposed, and r²SCAN+rVV10, optB88-vdW and RPBE are single points on those structures. optB88-vdW is close kin to rev-vdW-DF2, so their agreement shows little. RPBE has no dispersion, so it binds large fragments too weakly, to the slab and to each other. A star marks what is adsorbed. Energies are electronic, with no zero-point energy unless they say so. PET-MAD ran with D3 dispersion. The slab is Al32Ir32, with its lowest 32 atoms held, in a cell of 1.02 nm² by 25 Å, with a dipole correction. Its k-mesh is 2×2 shifted for structures and 3×3 for energies, which are extrapolated from a Gaussian smearing of 0.2 eV. Each energy had a search for lower electronic states. rev-vdW-DF2's also tested for a magnet, and the other methods have spin only where it found one. In a bond or a structure the slab's atoms are marked (s) and the layer's (l), and z is from the slab's highest atom under the layer alone. Atoms count as bonded within 1.22 times the sum of their covalent radii plus 0.1 Å, and hollows of different stacking aren't told apart. Wavenumbers are with the slab held still, so by the reduced mass the stretch of a bond to one of its atoms is too low, by up to about half where that atom is much the lighter. The layer is held still too, so the stretch of a heavy atom's bond to one of its light atoms can be several times too low. The layer's copies are spectators, and whatever the equation names is added to them. Every structure has that same count, which stay whole on the slab but are arranged anew, and its energy is taken against the layer alone, as its own search arranged it, which needn't be the lowest way. What is added can squeeze the spectators into the rest of a small cell, which can cost more than on a wide face at this coverage. Only a metal atom that is added, bare or in a complex, may bond to spectators, and not if one of its ligands is their like. Any other bond to one counts as another species, and so as another step. Whether such a layer would form, or last at a process's temperature, isn't tested here.", "the_layer_alone_in_rev-vdW-DF2": {"copies_by_their_bonds": {"Cl to 1 Al and 1 Ir": 4, "Cl to 2 Al and 1 Ir": 3}}, "known_errors": ["Against 9 binding energies of H, O and small molecules on Ru, Rh and Ir, derived from measurements, the mean absolute error was 0.33 eV (29% of the mean size) in rev-vdW-DF2, 0.49 (43%) in r²SCAN+rVV10, 0.33 (29%) in optB88-vdW and 0.29 (25%) in RPBE. In rev-vdW-DF2, all of them were too strong. RPBE's error is mostly that of NH₃ and two alkanes, which it binds too weakly or not at all. In rev-vdW-DF2, 7 differences between them of over 0.2 eV (0.61 on average) were 25% off, and 100% had the right sign. So rev-vdW-DF2 missed our pass mark (0.2 eV and 25%, with differences under 50% off and 85% right in sign). Trends between faces are barely tested. No measured case had a halogen, a precursor or a large ligand, or was on Mo or a compound.", "In all 26 whole reactions that were checked against tabulated enthalpies (of metal halides, carbonyls and RuO₄), all four methods put the way from the gaseous precursor to the film too far uphill, by a mean 1.6 to 1.9 eV a molecule (47% to 57% of the mean size). Their spread doesn't show this error, and how it's shared among the steps is unknown.", "That check is of clean faces. Among spectators only two values were checked, water's binding among O on Ru and CO's barrier to burning among O on Rh (with 0.44 of a layer, against the measured 0.5), and the mean absolute error was 0.18 eV (20% of the mean size) in rev-vdW-DF2, 0.33 (37%) in r²SCAN+rVV10, 0.18 (21%) in optB88-vdW and 0.27 (30%) in RPBE. These are too few for a pass.", "A lower arrangement may exist. A fragment that is no step's reactant has seldom had such a start.", "Of 161 random states and tops on covered faces, a search twice as long from another seed found one lower by over 0.1 eV for 29 (18%), by 1.12 eV at most, and only a higher one for 25. It found one for 1 of the 2 that had none.", "In 14 random cases with no spin in the narrower cells, VASP's r²SCAN+rVV10 gave the saddles' heights over their two ends within 0.008 eV of this program's on average (1.0% of their mean size), and 0.04 eV at worst."], "search": "The learned potential PET-MAD relaxed 56 starts, and then 72 changes to the lowest. The starts brought the free molecule down onto the layer or into a hole in it, or took its poses from the clean face, so a lower form may lie behind a barrier. One more had DFT's state on the clean face, held while the spectators settled. Some were set aside, as it broke up (21 starts). Another learned potential relaxed the lowest again. DFT relaxed 7 of the proposed structures.", "reaction": "Al(C2H5)3(g) → Al(C2H5)3*", "its_energy_eV": {"covered": {"rev-vdW-DF2": -1.32, "r²SCAN+rVV10": -1.43, "optB88-vdW": -1.48, "RPBE": 0.3, "range": "1.78 eV, 157% of their mean size (0.16 eV without RPBE)", "signs": "differ, but only by RPBE's"}, "clean": {"rev-vdW-DF2": -2.06, "r²SCAN+rVV10": -2.34, "optB88-vdW": -2.05, "RPBE": -0.58}}, "rise_from_the_clean_face_eV": {"rev-vdW-DF2": 0.74, "r²SCAN+rVV10": 0.9, "optB88-vdW": 0.57, "RPBE": 0.88, "range": "0.33 eV, 43% of their mean size (0.33 eV without RPBE)", "signs": "agree"}, "in_rev-vdW-DF2": {"bonded": "C to 1 Ir; Al to a spectator's Cl", "bonded_on_the_clean_face": "Al to 1 Al and 2 Ir; C to 1 Ir", "bonds_to_the_slab_Å": {"C16–Ir(s)": [2.21]}, "own_bonds_Å": {"Al1–C2": 1.97, "C2–C5": 1.54, "Al1–C9": 1.97, "C9–C12": 1.54, "Al1–C16": 2.47, "Al1–H18": 2.03, "C16–C19": 1.52}, "bader_charge_e": 0.52, "bader_charges_e": {"Al1": 2.24, "C2": -0.67, "C5": 0.03, "C9": -0.67, "C12": 0.03, "C16": -0.26, "C19": 0.0}, "work_function_eV": {"the_layer_alone": 5.52, "with_it": 4.99}, "wavenumbers_cm-1": "51 53 64 71 79 99 118 128 154 177 187 203 216 235 252 265 267 289 453 546 575 641 648 754 898 918 926 935 944 969 974 985 1018 1070 1181 1182 1183 1213 1219 1365 1366 1369 1395 1400 1429 1432 1439 1445 1446 1455 1457 2853 2888 2909 2913 2924 2925 2944 2954 2960 2963 2978 2979 2998 3012 3049", "to_the_nearest_spectators_Å": ["Al1–Cl(l) 2.27", "H17–Cl(l) 2.50", "H20–Cl(l) 2.58"], "structure_Å": "Al1 0.00 0.00 3.73; C2 1.19 -1.30 4.61; H3 1.54 -0.81 5.53; H4 2.10 -1.49 4.01; C5 0.49 -2.63 4.95; H6 0.16 -3.16 4.04; H7 -0.40 -2.48 5.58; H8 1.16 -3.31 5.50; C9 -0.91 1.45 4.70; H10 -0.47 1.44 5.72; H11 -0.64 2.44 4.28; C12 -2.44 1.32 4.78; H13 -2.74 0.37 5.25; H14 -2.89 2.13 5.36; H15 -2.89 1.34 3.78; C16 1.30 1.02 1.89; H17 0.49 1.69 2.24; H18 1.00 -0.05 1.97; C19 2.60 1.25 2.65; H20 3.02 2.24 2.45; H21 2.47 1.18 3.74; H22 3.35 0.49 2.38; Ir(s) 1.16 1.26 -0.31; Cl(l) -1.34 -0.99 2.19; Cl(l) -1.36 3.28 1.68; Cl(l) 2.10 4.56 1.77"}, "notes": ["Al(C2H5)3* is bound differently on the clean face (Al to 1 Al and 2 Ir; C to 1 Ir), so the two faces' values are of unlike states."], "doubts": ["Some of these results are doubtful; see the notes after them."], "notes_on_the_results": {"doubts": ["In rev-vdW-DF2 1 of 7 starts of Al(C2H5)3* didn't stay as they were. The lowest of those became Al(C2H5)2* + C2H5*, 0.98 eV above the given state, which may be short-lived.", "On PET-MAD 21 of 56 starts of Al(C2H5)3* broke up, so it may split where it reaches the slab, as most of those starts put it in a ready hole in the layer. Its state is only the lowest that stayed whole.", "Al(C2H5)3* on the clean face is 0.10 eV higher in rev-vdW-DF2 in the lowest pose found with no bond past the usual limit.", "In rev-vdW-DF2 1 of 5 starts of Al(C2H5)3* on the clean face didn't stay as they were. The lowest of those became Al(C2H5)2* + C2H5*, 0.34 eV below the given state, which may be short-lived.", "On PET-MAD 25 of 112 starts of Al(C2H5)3* on the clean face broke up, so it may split as it lands. Its state is only the lowest that stayed whole."]}, "run_times": ["a search for a fragment's layers with the learned potential PET-MAD (80 atoms): 2,032 s on 16 vCPUs (AMD EPYC).", "anneals by molecular dynamics, and relaxations with a learned potential, and not DFT (71 atoms): 90 s on one shared H100.", "relaxations with a learned potential, and not DFT, 2 runs (71 to 93 atoms): 2 to 3 s each on one shared H100.", "rev-vdW-DF2 relaxation of a slab in our DFT code, 12 runs (71 to 93 atoms): 56 to 294 s each on 16 vCPUs (AMD EPYC, Intel Xeon).", "rev-vdW-DF2 single point on a slab in our DFT code, with a search for lower electronic states, 4 runs (71 to 93 atoms): 19 to 305 s each on 16 vCPUs (AMD EPYC, Intel Xeon).", "a search for a fragment's poses with the learned potential PET-MAD (86 atoms): 1,029 s on 16 vCPUs (AMD EPYC).", "a search for a fragment's poses among spectators with the learned potential PET-MAD (93 atoms): 814 s on 16 vCPUs (Intel Xeon).", "a search for spectators' places around a held fragment with the learned potential PET-MAD (93 atoms): 104 s on 16 vCPUs (AMD EPYC).", "r²SCAN+rVV10 single point on a slab in our DFT code, with a search for lower electronic states, 2 runs (71 to 93 atoms): 89 to 95 s each on 16 vCPUs (AMD EPYC).", "optB88-vdW single point on a slab in our DFT code, with a search for lower electronic states, 2 runs (71 to 93 atoms): 34 to 35 s each on 16 vCPUs (AMD EPYC).", "RPBE single point on a slab in our DFT code, with a search for lower electronic states, 2 runs (71 to 93 atoms): 27 to 48 s each on 16 vCPUs (AMD EPYC, Intel Xeon).", "rev-vdW-DF2 force constants of an adsorbate by finite differences in our DFT code, 4 runs (93 atoms): 385 to 764 s each on 16 vCPUs (AMD EPYC, Intel Xeon)."]}